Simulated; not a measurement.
{"formula": "SnCl2", "space_group": "Pnma", "property": "refractive index and optical absorption", "method": {"name": "r²SCAN+rVV10 by independent particles, moved to HSE06's gap, without excitons, local fields, phonons or spin–orbit coupling", "program": "dft", "known_error": "In our tests on 54 crystals with direct gaps over 1.2 eV, it missed the refractive index measured below the gap by 3% on average, while Abbe numbers were about a quarter too high, and absorption near the edge was often only half the measured."}, "notes": ["Local fields would lower the index and the absorption most for light polarised perpendicular to its chains.", "The onsets share the error of HSE06's gap. In our tests on 31 oxides and halides of Zn, Cd, Ga, In, Ge, Sn or Sb, HSE06's gap was nearly always narrower than the measured one, by 0.55 eV on average.", "Coordinates of k are in the reciprocal axes of the conventional cell.", "The remaining notes are on the crystal's structure and ground state.", "The gap of a halide in r²SCAN+rVV10 is typically 25 to 35% too narrow, by our tests."], "caution": "Some of these results are doubtful; see the notes after them.", "values": {"refractive_index_at_long_wavelengths": 2.2, "electronic_permittivity": 4.84, "refractive_index_at_589_nm": 2.3, "refractive_index_at_589_nm_by_polarisation": {"along a": 2.29, "along b": 2.35, "along c": 2.25}, "birefringence_at_long_wavelengths": 0.093, "birefringence_at_589_nm": 0.104, "abbe_number": 18, "onset_of_direct_absorption_at_1_per_μm_eV": 4.17, "onset_above_band_gap_eV": 0.26, "onset_of_direct_absorption_at_10_per_μm_eV": 4.4, "direct_absorption_at_589_nm_per_μm": 0, "efficiency_of_an_ideal_solar_cell_0.5_μm_thick_by_direct_absorption_percent": 0.0}, "structure": {"cell": {"a": 7.827, "b": 4.316, "c": 9.304}, "sites": [["Sn", "4c", 0.2305, 0.25, 0.0708], ["Cl", "4c", 0.0226, 0.25, 0.8479], ["Cl", "4c", 0.143, 0.25, 0.4223]], "relaxed_in": "r²SCAN+rVV10", "starting_structure": "a measured one from the Crystallography Open Database"}, "ground_state": {"method": "r²SCAN+rVV10", "program": "dft", "energy_above_hull_meV_per_atom": 0, "magnetic_order": "none"}, "notes_on_the_results": {"notes": ["Every transition is moved up by 0.56 eV, which makes the least direct gap 4.16 eV, as in HSE06. The band gap in HSE06 is 3.91 eV, and without phonons nothing is absorbed between the two.", "The transition across r²SCAN+rVV10's least direct gap, at a point near k = (0.43, 0, 0.22), is weak: its Kane energy 2|p|²/m is 0.49 eV, as a mean over polarisations (0.07 along a, 0.00 along b and 1.4 along c). That is summed over the 2 transitions within about 0.03 eV of the lowest. The first transition at that point whose mean Kane energy is 1 eV or more lies 0.30 eV higher.", "Some polarisation reaches 1 per μm at 4.16 eV, and at 4.41 eV all of them do, a spread of 0.25 eV. By axis, it is first reached at 4.22 eV along a, 4.41 eV along b and 4.16 eV along c.", "Up to 11 eV, the mean ε₂, smoothed, has a peak of 11 at 6.0 eV.", "Spin–orbit coupling, which is left out, narrows the least direct gap by 0.06 eV, and may move the onsets by as much."]}, "run_times": {"this_property": ["HSE06 single point with band energies (12 atoms, 20 k-points, bands at 6 k-points): 20 s on 16 vCPUs (AMD EPYC).", "r²SCAN+rVV10 single point with independent-particle optics, 2 runs (12 atoms, 60 k-points): 22 s (1 k-point for the optics, 29 empty bands) and 4.2 min (57 empty bands) on 4 vCPUs (AMD EPYC).", "Together these used 23 vCPU-minutes."]}}